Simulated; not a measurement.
{"formula": "Zn2SiO4", "space_group": "I-42m", "property": "band gap under pressure", "method": {"name": "r²SCAN, from cells of slightly less and more volume with the shape and atoms relaxed, at 0 K", "program": "dft", "known_error": "In our tests of r²SCAN on nine mostly stiff crystals without moments, the gap's dE/d ln V was on average 1.0 eV from the measured one and its dE/dP 7 meV per GPa, though a soft crystal's error per GPa can be many times that."}, "notes": ["The remaining notes are on the crystal's structure and ground state.", "The gap in r²SCAN is typically 20 to 30% too narrow, by our tests."], "caution": "The crystal's structure or ground state is in some doubt; see the notes after the results.", "values": {"gap_slope_with_pressure_meV_per_GPa": 32.2, "gap_slope_with_log_volume_eV": -3.65, "least_direct_gap_slope_with_log_volume_eV": -3.49, "hydrostatic_bulk_modulus_GPa": 113}, "structure": {"cell": {"a": 4.727, "c": 7.692}, "sites": [["Zn", "4d", 0, 0.5, 0.25], ["Si", "2a", 0, 0, 0], ["O", "8i", 0.2, 0.2, 0.1215]], "relaxed_in": "r²SCAN", "starting_structure": "a calculated one from the Alexandria database"}, "ground_state": {"method": "r²SCAN", "program": "dft", "energy_above_hull_meV_per_atom": 30, "band_gap_eV": 3.29, "magnetic_order": "none"}, "notes_on_the_results": {"notes": ["With 2% less and more volume (steps of 0.02 in ln V), and the shape and atoms relaxed, the pressure changes by +2.34 and −2.20 GPa, which is a bulk modulus of 113 GPa. Each 1% of volume changes a by 0.33% and c by 0.34%.", "The r²SCAN gap changes by +72 meV when squeezed and by −74 meV when stretched, so dE/d ln V is −3.65 eV and dE/dP is 32.2 meV per GPa.", "The least direct gap changes by +70 meV when squeezed and by −69 meV when stretched, so its dE/d ln V is −3.49 eV and its dE/dP is 30.8 meV per GPa.", "The remaining notes are on the crystal's structure and ground state.", "The crystal lies 30 meV per atom above another structure of this formula, a measured one (COD 9007627) in space group R-3."]}, "run_times": {"this_property": ["r²SCAN relaxation in a fixed cell, 5 runs (7 atoms, 432 k-points): from 8 s (1 step) to 15 s (4 steps) on 4 vCPUs (AMD EPYC), summing to 63 s.", "r²SCAN single point with band energies, 3 runs (7 atoms, 5×5×5 k-mesh, bands at 42 k-points): 6 s each on 4 vCPUs (AMD EPYC), summing to 18 s.", "Together these used 5.4 vCPU-minutes."]}}